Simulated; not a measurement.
{"formula": "Rb3CeTh2Se6", "space_group": "C2/m", "property": "band gap", "method": {"name": "HSE06, without phonons or spin–orbit coupling", "program": "dft", "known_error": "In our tests HSE06 left no gap in two magnets that are measured to have one of about 1 eV or more."}, "notes": ["The calculation keeps the crystal's symmetry, so it could miss a gap that needs orbitals or charges to order, or atoms to pair.", "The remaining notes are on the crystal's structure and ground state.", "r²SCAN leaves the 4f electron of trivalent Ce at the Fermi level, which can make an insulator a metal. A partly filled 4f shell has several states in r²SCAN, and a calculation can end in one that is up to 0.1 eV per atom above the lowest.", "r²SCAN+rVV10 can give a metal moments that are too large, or that the real one lacks, and can choose the wrong order."], "caution": "The crystal's structure or ground state is in some doubt; see the notes after the results.", "values": {"band_gap_eV": 0.0}, "structure": {"cell": {"a": 7.437, "b": 12.881, "c": 8.362, "beta": 107.26}, "sites": [["Rb", "2a", 0, 0, 0], ["Rb", "4g", 0, 0.3356, 0], ["Ce", "2d", 0, 0.5, 0.5], ["Th", "4h", 0, 0.167, 0.5], ["Se", "4i", 0.2286, 0, 0.7074], ["Se", "8j", 0.2399, 0.3299, 0.7086]], "relaxed_in": "r²SCAN+rVV10", "starting_structure": "a calculated one from the Alexandria database"}, "ground_state": {"method": "r²SCAN+rVV10", "program": "dft", "energy_above_hull_meV_per_atom": 42, "band_gap_eV": 0.0, "band_gap_with_spin_orbit_eV": 0.0, "magnetic_order": "ferromagnetic", "kind_of_order_is_decided_in_this_method": false}, "notes_on_the_results": {"notes": ["Neither spin has a gap at the Fermi level in HSE06.", "The remaining notes are on the crystal's structure and ground state.", "The magnetic order is undecided, since the states that were compared may fill their orbitals differently."]}, "run_times": {"this_property": ["HSE06 single point with band energies, with its SCF unconverged (12 atoms, 45 k-points, bands at 8 k-points, spin-polarised): 3.6 min on 16 vCPUs (Intel Xeon).", "HSE06 single point with band energies (12 atoms, 45 k-points, bands at 8 k-points, spin-polarised): 36 min on 16 vCPUs (Intel Xeon).", "HSE06 single point with band energies (12 atoms, 45 k-points, bands at 8 k-points, spin-polarised): 14 min on 32 vCPUs (Intel Xeon).", "PBEsol+U single point, 2 runs (12 atoms, 8 k-points, spin-polarised): 21 s to 4.5 min each on 4 vCPUs (Intel Xeon).", "PBEsol+U search for the lowest filling of the orbitals (12 atoms, 8 k-points, spin-polarised, light settings): 1.7 min on 4 vCPUs (Intel Xeon).", "Together these used 18 vCPU-hours."]}}